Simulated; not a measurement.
{"formula": "NaNd3GeS7", "space_group": "P6_3", "property": "surface energy and band edges", "of": {"face": "(1 1 -2 0)", "termination": "half a plane of Na2Ge2S2, with 2 S at 0.37 Å beneath it as cut"}, "method": {"name": "r²SCAN on a slab, with HSE06 for the band edges that are marked so", "program": "our DFT code", "known_error": "In our tests on ten faces, ionisation energies were on average 0.4 eV off in HSE06 and 0.8 in r²SCAN, and up to 1.1 and 1.7 too low (MgO), and seven faces' affinities 0.3 and 0.4 eV off on average, and up to 0.9 and 1.2; the surface energy is untested."}, "notes": ["The band edges are the crystal's own, and leave out the face's states in the gap.", "The cut leaves half of one plane on each side, and a face that ends in a whole plane can have very different values.", "The band edges leave out the 4f levels of Nd, which may really lie in the gap and set the ionisation energy or the affinity.", "The slab is bare and stoichiometric. A learned potential (PET-OMat) chose its cut and starting positions, from which r²SCAN relaxed it, with its middle held. A reconstruction may have been missed.", "The remaining notes are on the crystal's structure and ground state.", "Nd is calculated as trivalent, with its 4f electrons held in the core, so their moment and levels are left out. Its PAW file is pslibrary's, regenerated with an added f projector that was set by agreement with VASP.", "The gap in r²SCAN is usually too narrow, but the 4f levels that are left out, above all Pr's and Tb's, can really lie inside a wide gap, and make the real one narrower still."], "caution": "Some of these results are doubtful; see the notes after them.", "values": {"surface_energy_J_per_m2": 0.83, "ionisation_energy_eV": 5.41, "electron_affinity_eV": 3.04, "ionisation_energy_hse06_eV": 5.78, "electron_affinity_hse06_eV": 2.87, "gap_at_face_eV": 2.01, "filled_surface_states_above_valence_top_eV": 0.35, "tensile_surface_stress_averaged_over_directions_N_per_m": 1.3, "outer_atoms_move_out_from_slab_middle_A": {"Na": 0.27, "S": -0.2, "Ge": -1.08}}, "structure": {"cell": {"a": 10.282, "c": 5.846}, "sites": [["Na", "2a", 0, 0, 0], ["Nd", "6c", 0.127, 0.3603, 0.2702], ["Ge", "2b", "1/3", "2/3", 0.8542], ["S", "2b", "1/3", "2/3", 0.4806], ["S", "6c", 0.0915, 0.2576, 0.7482], ["S", "6c", 0.1075, 0.5874, 0.0082]], "relaxed_in": "r²SCAN", "starting_structure": "a calculated one from the Materials Project", "slab": {"atoms": 72, "thickness_A": 15.4, "surface_cell": {"a": 5.85, "b": 17.81, "gamma": 90.0}}}, "ground_state": {"method": "r²SCAN", "program": "our DFT code", "energy_above_hull_meV_per_atom": 3, "magnetic_order_without_4f_moments": "none"}, "notes_on_the_results": {"notes": ["Relaxing forms new S–S bonds of 2.11 Å.", "It moves Ge atoms by up to 1.4 Å, so the values are of a face that has rearranged, and may no longer end as it was cut.", "The cut breaks 9.6 Nd–S (2.88 to 3.04 Å), 5.8 Na–S (2.74 to 2.75 Å) and 3.8 Ge–S (2.18 to 2.23 Å) bonds per nm², for the two new faces together.", "Another cut of this face gives 0.89 J/m²."]}, "run_times": {"this_property": ["The learned potential PET-OMat, first guess at the structure, which DFT may not use (24 atoms): 9 s on 4 vCPUs (AMD EPYC).", "The learned potential PET-OMat, screening and relaxations of candidate slabs, 4 runs (at most 128 atoms): from 78 s (1 face) to 7.2 min (13 faces) on 16 vCPUs (AMD EPYC), summing to 13 min.", "Our DFT code, r²SCAN relaxation in a fixed cell, 10 runs (cell with vacuum): from 25 s (48 atoms, 4 k-points, 6 steps) to 99 s (72 atoms, 9 k-points, 8 steps) on 16 vCPUs (AMD EPYC), summing to 8.1 min.", "Our DFT code, r²SCAN single point, 23 runs: from 14 s (48 atoms, 6 k-points, cell with vacuum) to 13 min (120 atoms, 30 k-points, cell with vacuum) on 16 vCPUs (AMD EPYC), summing to 45 min.", "Our DFT code, r²SCAN single point, 7 runs: from 15 s (24 atoms, 20 k-points) to 42 s (48 atoms, 4 k-points, cell with vacuum) on 4 vCPUs (AMD EPYC), summing to 3.5 min.", "Our DFT code, r²SCAN single point with band energies, 5 runs (72 atoms, cell with vacuum): from 55 s (9 k-points, bands at 6 k-points) to 2.6 min (8 k-points, bands at 18 k-points) on 16 vCPUs (AMD EPYC), summing to 9.0 min.", "Our DFT code, r²SCAN single point with band energies, 2 runs (24 atoms, bands at 1 k-point): 15 s (16 k-points) and 25 s (36 k-points) on 4 vCPUs (AMD EPYC).", "Our DFT code, HSE06 single point with band energies (24 atoms, 36 k-points, bands at 3 k-points): 3.6 min on 32 vCPUs (AMD EPYC).", "Our DFT code, HSE06 single point, 5 runs (48 atoms, cell with vacuum): from 12 min (3 k-points) to 35 min (6 k-points) on 16 vCPUs (AMD EPYC), summing to 99 min.", "Together these used 49 vCPU-hours.", "These runs were for 8 cuts of its faces together."]}}